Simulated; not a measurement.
{"formula": "UGe2", "space_group": "Cmmm", "property": "plasma frequency and Fermi velocity", "method": {"name": "r²SCAN", "program": "The DFT code and BoltzTraP2 26.3.1", "known_error": "In our tests on 28 metals, its plasma frequencies missed the measured ones by 13% in the median and were mostly too high, most of all in the magnets Fe and FeSn, at 1.7 and 2.6 times the measured."}, "notes": ["BoltzTraP2 interpolated the bands from 13984 irreducible k-points. The sums over the Fermi surface are at 300 K, without spin–orbit coupling, averaged over magnetic domains. The plasma frequency is Drude's, unscreened. All electrons are taken to have one mean free path λ, which isn't calculated. Correlations that make electrons heavier are left out.", "In reality an actinide's 5f bands are much changed by spin–orbit coupling and by correlation, which are left out, so these figures are only a rough guide wherever those bands reach the Fermi level.", "These are the figures of the magnetic order that is given, and can change much with that order.", "The remaining notes are on the crystal's structure and ground state.", "A partly filled 5f shell has several states in r²SCAN, and a calculation can end in one that is up to 0.1 eV per atom above the lowest, with another gap and another ranking of the magnetic orders. In our tests, r²SCAN's volumes for metals with moments on uranium ran from 4% too small to 7% too large.", "DFT can miss strong correlation in the 5f bands of uranium, so the real states at the Fermi level may be quite different.", "r²SCAN can give a metal moments that are too large, or that the real one lacks, and can choose the wrong order."], "caution": "The crystal's structure or ground state is in some doubt; see the notes after the results.", "structure": {"cell": {"a": 4.048, "b": 15.121, "c": 4.162}, "sites": [["U", "4i", 0, 0.3574, 0], ["Ge", "2a", 0, 0, 0], ["Ge", "2c", 0.5, 0, 0.5], ["Ge", "4j", 0, 0.1949, 0.5]], "relaxed_in": "r²SCAN", "starting_structure": "a calculated one from the Materials Project"}, "values": {"plasma_frequency_eV": 2.45, "rms_fermi_velocity_1e5_m_per_s": 3.01, "resistivity_times_mean_free_path_1e-16_ohm_m2": 27.1, "lowest_plasma_frequency_eV": 2.27, "highest_plasma_frequency_eV": 2.64, "resistivity_times_mean_free_path_along_best_axis_1e-16_ohm_m2": 23.4, "resistivity_times_mean_free_path_along_worst_axis_1e-16_ohm_m2": 32.2}, "ground_state": {"method": "r²SCAN", "program": "dft", "energy_above_hull_meV_per_atom": 0, "magnetic_order": "antiferromagnetic"}, "notes_on_the_results": {"notes": ["The plasma frequency is 2.64 eV along a, 2.42 along c and 2.27 along b, with a root mean square of 2.45. On their own k-mesh, these sums have 0.54 states per eV and atom at the Fermi level.", "The resistivity times λ is 23.4 × 10⁻¹⁶ Ω m² along a, 27.1 along c and 32.2 along b, with a harmonic mean of 27.1.", "The remaining notes are on the crystal's structure and ground state.", "The ground state's moments on uranium are the spins alone, without the orbital moments that spin–orbit coupling brings. The real moments on uranium, and their order, may be quite different, and in many such metals they vanish.", "In its magnetic order, a distortion shifts atoms by up to 0.02 Å, which is averaged out in the structure that is given."]}, "run_times": {"this_property": ["r²SCAN single point with band energies, 34 runs (12 atoms, 360 k-points, spin-polarised): from 2.2 min (bands at 320 k-points) to 4.8 min (bands at 822 k-points) on 16 vCPUs (AMD EPYC), summing to 2.1 h.", "BoltzTraP2, band interpolation and Boltzmann transport, 4 runs (12 atoms, 14 bands): from 3 s (88 irreducible k-points) to 14 s (1,813 irreducible k-points) on 4 vCPUs (AMD EPYC), summing to 25 s.", "BoltzTraP2, band interpolation and Boltzmann transport, 2 runs (12 atoms, 14 bands): 55 s (4,814 irreducible k-points) and 10 min (13,984 irreducible k-points) on 32 vCPUs.", "Together these used 40 vCPU-hours."]}}